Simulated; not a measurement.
{"formula": "SrPdAgZn", "space_group": "R3m", "property": "relaxed structure and formation energy", "method": {"name": "r²SCAN", "program": "dft", "known_error": "On alloys and other crystals with few anions or none in our tests, it missed measured formation enthalpies by 0.05 eV per atom and volumes by 1.5% on average. Its competing phases and elements may have used any of our builds. Put on one zero, their energies agreed within 0.13 meV per atom in nine of ten, but about one magnetic run in fifty ended in another state."}, "notes": ["A learned potential took the relaxation's first steps, and DFT finished it. No distortion of lower symmetry was looked for, except any that an order of spins or orbitals brings, so the crystal may be unstable against one.", "The hull is built from a list of measured and predicted phases of these elements, in the same method. Most of those were relaxed by a learned potential and then loosely by DFT, which in a few left the potential's cell as it was.", "In our tests the cohesive energies of 22 transition metals missed by 0.4 eV per atom on average, and a compound carries its elements' errors in proportion.", "The states at the Fermi level are averaged over about 0.1 eV.", "Our list of phases has no other structure of this formula, so none was compared."], "structure": {"cell": {"a": 4.471, "c": 15.895}, "sites": [["Sr", "3a", 0, 0, 0], ["Pd", "3a", 0, 0, 0.1993], ["Ag", "3a", 0, 0, 0.8009], ["Zn", "3a", 0, 0, 0.5144]], "relaxed_in": "r²SCAN", "before_relaxation": {"source": "a calculated one from the Alexandria database", "space_group": "R3m", "cell": {"a": 4.526, "c": 15.853}, "sites": [["Sr", "3a", 0, 0, 0], ["Pd", "3a", 0, 0, 0.2011], ["Ag", "3a", 0, 0, 0.7987], ["Zn", "3a", 0, 0, 0.5157]]}}, "values": {"formation_energy_eV_per_atom": -0.429, "energy_above_hull_meV_per_atom": 59, "cohesive_energy_eV_per_atom": 2.99, "band_gap_eV": 0.0, "states_at_fermi_level_per_eV_per_atom": 0.39, "unenhanced_sommerfeld_coefficient_mJ_per_K2_per_mol_of_atoms": 0.93, "density_g_per_cm3": 6.65, "volume_Å3_per_atom": 22.93, "magnetic_order": "none", "dimensions_of_bonding": 3, "is_polar": true, "nearest_neighbours_Å": {"Pd–Zn": 2.6, "Ag–Zn": 2.69, "Sr–Ag": 3.16}, "neighbours": {"Sr": "4 Ag (1 at 3.16 and 3 at 3.35 Å), 4 Pd (1 at 3.17 and 3 at 3.35 Å) and 3 Zn at 3.54 Å", "Pd": "3 Zn at 2.60 Å, 3 Ag at 2.78 Å and 4 Sr (1 at 3.17 and 3 at 3.35 Å)", "Ag": "3 Zn at 2.69 Å, 3 Pd at 2.78 Å and 4 Sr (1 at 3.16 and 3 at 3.35 Å)", "Zn": "3 Pd at 2.60 Å, 3 Ag at 2.69 Å and 3 Sr at 3.54 Å"}, "lowest_mixture_of_other_formulas": [{"formula": "SrAg2", "space_group": "Imma", "share_of_atoms": 0.375, "formation_energy_eV_per_atom": -0.287, "structure_is_from": "the Materials Project"}, {"formula": "SrPd3Zn2", "space_group": "P6/mmm", "share_of_atoms": 0.25, "formation_energy_eV_per_atom": -0.676, "structure_is_from": "Alexandria"}, {"formula": "SrPd2Zn3", "space_group": "P6/mmm", "share_of_atoms": 0.25, "formation_energy_eV_per_atom": -0.558, "structure_is_from": "OQMD"}, {"formula": "SrPdZn", "space_group": "P6_3/mmc", "share_of_atoms": 0.125, "formation_energy_eV_per_atom": -0.573, "structure_is_from": "Alexandria"}], "energy_above_that_mixture_meV_per_atom": 59}, "notes_on_the_results": {"notes": ["The formation energy is relative to fcc Sr (ferromagnetic in r²SCAN, unlike the real metal; the moments lower that metal by about 8 meV per Sr atom), fcc Pd (ferromagnetic in r²SCAN, unlike the real metal; the moments lower that metal by about 10 meV per Pd atom), fcc Ag and hcp Zn.", "No lower state came from starting with parallel spins."]}, "run_times": {"relaxation_and_ground_state": ["The learned potential PET-MAD, first guess at the structure, which DFT may not use (4 atoms): 9 s on 4 vCPUs (AMD EPYC).", "r²SCAN single point, 4 runs (4 atoms): from 9 s to 17 s (both of those: 432 k-points, spin-polarised, light settings) on 4 vCPUs (Intel Xeon), summing to 48 s.", "r²SCAN relaxation (4 atoms, 500 k-points, 5 steps): 23 s on 4 vCPUs (Intel Xeon).", "r²SCAN relaxation (4 atoms, 2,560 k-points, 5 steps): 27 s on 16 vCPUs (Intel Xeon).", "r²SCAN single point with band energies (4 atoms, 675 k-points, bands at 264 k-points): 39 s on 4 vCPUs (Intel Xeon).", "Together these used 15 vCPU-minutes."]}}